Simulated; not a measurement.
{"formula": "TiCu7Al5", "space_group": "Imm2", "property": "optical response and colour of a metal", "method": {"name": "r²SCAN", "program": "dft", "known_error": "In our tests on 21 metals, its reflectance near 633 nm missed the measured one by 4 percentage points in the median, but by 19 to 28 in copper, TiN and AuAl₂, and in an earlier test by 38 in VN."}, "notes": ["The spectrum is that of independent particles, without local fields or spin–orbit coupling. The free electrons' damping isn't calculated, but taken as 0.1 eV. The transitions between bands are smeared by 0.1 eV, and their lifetimes, which would smooth peaks and dips, are left out.", "A reflectance is a flat surface's at normal incidence, and the colour is that of its mirror reflection in daylight. They and ε are means over polarisations. The film is free-standing and has that mean ε, and the sunlight is AM1.5G. The sphere is far smaller than the wavelength, and a value for a range is a mean over photon energy.", "r²SCAN puts the filled d bands of Cu too high, so any transitions from them begin too low, in a true metal by some tenths of an eV.", "The lowest plasmon is taken as the first energy at which ε₁ rises through zero with an ε₂ under 2, or under 5 if that zero is sharp. The strongest peak of energy loss can lie far higher. Over 8 eV ε₁ often grazes zero, so the plasmon can be many eV wide, and another zero could have counted. Its energy hasn't been tested against measurement."], "structure": {"cell": {"a": 4.876, "b": 8.389, "c": 8.428}, "sites": [["Ti", "2a", 0, 0, 0], ["Cu", "2b", 0, 0.5, 0.2976], ["Cu", "4d", 0, 0.2726, 0.5002], ["Cu", "8e", 0.2493, 0.2526, 0.7532], ["Al", "2a", 0, 0, 0.3465], ["Al", "2a", 0, 0, 0.6658], ["Al", "2b", 0, 0.5, 0.687], ["Al", "4d", 0, 0.34, 0.0069]], "relaxed_in": "r²SCAN", "starting_structure": "a guess, made by putting other elements into another crystal's structure, and relaxing or resizing it with learned potentials"}, "values": {"unscreened_plasma_energy_of_free_electrons_eV": 4.25, "least_unscreened_plasma_energy_over_polarisations_eV": 3.79, "polarisation_of_plasmon_and_onset": "along a", "lowest_plasmon_eV": 15.98, "interband_onset_eV": null, "reflectance_percent": {"450 nm": 56, "550 nm": 56, "633 nm": 60, "650 nm": 61}, "permittivity_at_633_nm": {"ε1": -4.6, "ε2": 23}, "interband_ε2": {"0.5 eV": 99, "0.75 eV": 56, "1 eV": 36, "1.25 eV": 30, "1.5 eV": 28, "2 eV": 22, "3 eV": 17, "5 eV": 7.9}, "plasmonic_quality_−ε1/ε2_at_633_nm": 0.2, "colour_CIELAB": {"L*": 80, "a*": 3, "b*": 1, "C*": 3}, "sunlight_absorbed_by_an_opaque_piece_percent": 37, "daylight_through_a_10_nm_film_percent": 22, "width_of_hyperbolic_range_eV": 0.0, "absorption_of_a_small_sphere_in_water_um2_per_um3": {"400 to 700 nm": 14, "700 to 1350 nm": 4.5}, "mean_interband_ε2_from_800_to_2500_nm": 45}, "ground_state": {"method": "r²SCAN", "program": "dft", "energy_above_hull_meV_per_atom": 33, "magnetic_order": "none"}, "notes_on_the_results": {"notes": ["The free electrons' plasma energy is 4.25 eV (5.0 along a, 3.8 along b and 3.8 along c). The plasmon is given for light polarised along a, where the crystal conducts best. With the transitions between bands, the lowest plasmon lies at 15.98 eV, where that polarisation's ε₁ rises through zero and ε₂, with the free electrons' part, is 0.77.", "For light polarised along a, the ε₂ of the transitions between bands is already over 1 at 0.3 eV, the lowest energy that is looked at, so no onset is given. A clear window, in which it stays under 1 just above the plasmon, is looked for only where the plasmon lies under 5 eV.", "At 633 nm, depending on the polarisation, it reflects 64% along a, 56% along b and 61% along c, a contrast of 8 points.", "The absorption of a small sphere of it in water has no strong, clear peak between 0.5 and 5 eV, but rises to 65 μm² per μm³ by 5 eV. The sphere's plasmon needs ε₁ near −3.5 and a small ε₂.", "From 2.13 eV to 2.82 eV, ε₁ is negative for one polarisation and positive for another, and that is the widest of several such stretches. But to count as hyperbolic it has to be larger in size than ε₂ in both, and no such range is 0.05 eV wide. Within that stretch it comes nearest at 2.36 eV, where ε is −6.2 + 14i along a, 5.6 + 18i along b and −5.1 + 22i along c."]}, "run_times": {"this_property": ["r²SCAN single point with independent-particle optics (13 atoms, 360 k-points, 143 bands, k·p interpolation between the k-points): 1.7 min on 4 vCPUs (AMD EPYC)."]}}